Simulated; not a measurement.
{"formula": "Sr2AuAl", "space_group": "P2_1/m", "property": "Mössbauer parameters", "of": {"nucleus": "197Au"}, "method": {"name": "r²SCAN", "program": "dft", "known_error": "Those of linear gold(I) were 11 to 38% too small, and those of square-planar gold(III) up to 1.9 mm/s off, most of all where the measured one is near zero."}, "notes": ["Spin–orbit coupling is left out, which can move the gradients at and beside Au. In our tests it moved some heavy elements' by next to nothing, and Bi's in Bi₂Se₃ by over half.", "The line was fitted to shifts from −1.47 to +2.45 mm/s, so one outside that range may be further off."], "values": {"sites": {"Au": {"isomer_shift_mm_per_s": null, "quadrupole_splitting_mm_per_s": -2.47, "Vzz_1e21_V_per_m2": -23.3, "asymmetry": 0.06, "Vzz_axis": "along b"}}}, "structure": {"cell": {"a": 6.151, "b": 4.514, "c": 9.345, "beta": 102.56}, "sites": [["Sr", "2e", 0.2124, 0.25, 0.4268], ["Sr", "2e", 0.7225, 0.25, 0.9268], ["Au", "2e", 0.1673, 0.25, 0.7772], ["Al", "2e", 0.6716, 0.25, 0.2736]], "relaxed_in": "r²SCAN", "starting_structure": "a calculated one from the Alexandria database"}, "ground_state": {"method": "r²SCAN", "program": "dft", "energy_above_hull_meV_per_atom": 40, "magnetic_order": "none"}, "notes_on_the_results": {"notes": ["The parameters are for atoms at rest. Velocities are for the γ ray of 77.3 keV. The splitting has the sign of eQVzz, for the ground level's tabulated quadrupole moment Q of +547 mb (Stone, IAEA, INDC(NDS)-0833, 2021).", "At Au the isomer shift comes out as +5.96 mm/s.", "At Au, a coarser mesh of k-points changes the quadrupole splitting by 0.22 mm/s.", "By Löwdin's projections in the DFT code, Au's d orbitals hold 9.64 electrons, and dxy + dx²−y² − (dxz + dyz)/2 − dz² is +0.06, with z along the axis of Vzz. These counts move charge from anions to cations, so they compare only between sites with like neighbours, and to about 0.03 electron. A positive imbalance makes Vzz more positive, but uneven p orbitals, which aren't counted, often outweigh it.", "The isomer shift is against a source in Pt, from the density at the nucleus by a straight line that is fitted to the measured shifts of 12 sites. It misses those by nearly a fifth of their range, so the shift isn't given as a value."]}, "run_times": {"this_property": ["r²SCAN single point with electric field gradients (8 atoms, 1,512 k-points): 1.8 min on 4 vCPUs (Intel Xeon).", "r²SCAN single point with electric field gradients on a coarser k-mesh as a check (8 atoms, 756 k-points): 1.9 min on 4 vCPUs (Intel Xeon).", "r²SCAN single point (8 atoms, 336 k-points): 12 s on 16 vCPUs (AMD EPYC).", "Together these used 18 vCPU-minutes."]}}